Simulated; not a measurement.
{"formula": "CuMg2InS4", "space_group": "I-42m", "property": "point defect", "of": {"defect": "interstitial H"}, "method": {"name": "r²SCAN supercell at one k-point, searched from several starting structures in PBEsol, corrected for its size, and set against HSE06's band edges", "program": "VASP 6.6.1, with our DFT code for the band edges and the permittivity, and pydefect 0.10.1 for the correction", "known_error": "Hydrogen's levels were 0.07 eV from measured ones on average in eight semiconductors; formation energies were 0.5 eV off for Schottky and Frenkel pairs, nearly all in halides, and a like calculation of neutral oxygen vacancies was 0.8 eV off."}, "notes": ["Charges from +1 to −1 were calculated, in a supercell of 48 atoms whose images lie 10.5 Å apart. There, at one mean-value k-point, away from Γ, VASP relaxed eleven defect structures with PBEsol, and then, with r²SCAN, the best at each charge that the defect held. A relaxation stops, often at its first step in the second functional, once it is predicted to gain under 4 meV more in the first or 8 meV in the second, and that gain is counted. One that runs out of steps may have up to 50 meV left. The size correction (after Kumagai and Oba) uses a static permittivity of 7.9 to 8.0 by axis.", "H₂ is taken as no richer than at 1000 K and 1 bar, and all else is at 0 K. Steam and hydrogen's other gaseous compounds are counted only as solids at 0 K, so in a crystal that hydrogen reduces easily the true formation energy is higher.", "Only its likeliest places were calculated, so a lower one may have been missed. Only the nearest neighbours are listed, so longer bonds may be left out. HSE06 often makes so wide a gap too narrow, by a few tenths of an eV or, in the widest, by over 2 eV, so levels may lie further from one edge or both than is given, and one just inside the true gap may be missed. The edges' error also passes into the formation energies of charged states, and of those with a shallow or localised carrier.", "The remaining notes are on the crystal's structure and ground state.", "r²SCAN puts Cu's and Ag's filled d levels too high, so such a compound's gap is typically 0.6 to 1.1 eV too narrow, and can close."], "structure": {"cell": {"a": 5.609, "c": 11.159}, "sites": [["Cu", "2a", 0, 0, 0], ["Mg", "4d", 0, 0.5, 0.25], ["In", "2b", 0, 0, 0.5], ["S", "8i", 0.2385, 0.2385, 0.1223]], "relaxed_in": "r²SCAN", "starting_structure": "a calculated one, made by putting other elements into a structure from the Materials Project or the Crystallography Open Database and relaxing it with the learned potential PET-OMat"}, "values": {"host_band_gap_eV": 2.4, "stable_charges": [1, -1], "transition_levels": [{"charges": "+1/-1", "above_valence_band_eV": 1.63, "below_conduction_band_eV": 0.77}], "formation_energy_with_fermi_level_at_valence_band_top_eV": {"+1": 0.29, "0": 2.14, "-1": 3.55}, "formation_energy_with_fermi_level_in_mid_gap_eV": 1.5, "growth_for_these_energies": {"favours_the_defect": "most", "chemical_potentials_from_elements_at_0_K_eV": {"H": -0.71}, "in_equilibrium_with": ["H₂ gas at 1000 K and 1 bar"]}}, "ground_state": {"method": "r²SCAN", "program": "our DFT code", "energy_above_hull_meV_per_atom": 28, "magnetic_order": "none"}, "notes_on_the_results": {"notes": ["Aligned by the mean electrostatic potential, HSE06's valence-band top lies 0.77 eV below r²SCAN's, and its conduction-band bottom 0.09 eV above r²SCAN's, whose gap is 1.54 eV with the supercell's settings. Unless it is said below, a deep level stays put while those edges move, so its depth changes by that edge's shift.", "The level (+1/−1) takes more than one electron at once (negative U), and there the charge 0 lies 0.21 eV higher.", "At a charge of +1, it has 1 S at 1.39 Å. At a charge of −1, it has 1 In at 1.99 Å and 2 Mg at 2.05 Å.", "At a charge of −1 the defect can capture a hole from the valence-band top, which frees 1.42 eV. Its luminescence isn't settled, since with the atoms held the charge of 0 didn't stay on the defect, so these numbers are only for information. The atoms then move, by 6.4 amu^½ Å in mass-weighted distance, and give 0.56 eV to phonons, so the emission peaks at 0.86 eV. Of that relaxation, 0.07 eV is the correction for the cell's size, mostly for the ions' polarisation beyond it. The motion and its forces are only those within the cell. By the forces that set off that motion, the phonons' mean energy is 6 meV, and so the Huang–Rhys factor is 97. That makes the band 0.13 eV wide at half its height in the cold, and 0.40 eV at 300 K. The two states' parabolas cross 0.33 eV up, which is the classical barrier to capture without light. Any error in HSE06's gap passes into these energies. This capture is at the level (0/−1), 1.42 eV above the valence-band top and 0.99 eV below the conduction-band bottom. That isn't among the levels above, since the state at a charge of 0 misses being stable by 0.21 eV where it comes nearest. In that state, with one unpaired electron and 48% of the atoms' spin on one Cu, it has 1 Cu at 1.62 Å."]}, "run_times": {"this_property": ["Our DFT code, r²SCAN single point (8 atoms, 75 k-points): 8 s on 4 vCPUs (AMD EPYC).", "Our DFT code, HSE06 single point (8 atoms, 75 k-points): 22 s on 16 vCPUs (AMD EPYC).", "Our DFT code, r²SCAN single point with band energies (8 atoms, 5×5×5 k-mesh, bands at 4 k-points): 8 s on 4 vCPUs (AMD EPYC).", "Our DFT code, r²SCAN DFPT Γ-point phonons, permittivity and Born charges with their ground state (8 atoms, 5×5×5 k-mesh, further k-points of its own for the field's response): 29 s on 16 vCPUs (AMD EPYC).", "pydefect, finite-size charge corrections, 15 runs: 2 to 3 s each on 4 vCPUs (Intel Xeon), summing to 34 s.", "Its runs, timed or not, include those on the perfect crystal, and any on an element, but not those behind its hull of competing phases."]}}